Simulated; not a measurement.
{"formula": "TlCdCl3", "space_group": "Pnma", "property": "Seebeck coefficient against doping and temperature", "of": {"carriers": "electrons"}, "method": {"name": "Boltzmann equation at a constant relaxation time, on r²SCAN's bands with spin–orbit coupling and without rVV10", "program": "The DFT code and BoltzTraP2 26.3.1", "known_error": "In our only tests with gaps over 1 eV in r²SCAN, on three oxides and TiCoSb, whose gaps reach 2.2 eV, it fell short of all 14 measured coefficients, typically by a third. Our checks add no k-points between the lines that a note describes, so a value can occasionally be off by several times what they show, above all where many bands cross near an edge, as in a supercell."}, "notes": ["Each mass is that of one parabolic band with as many electrons and the same conductivity or Seebeck coefficient.", "While one sign of carrier conducts, the coefficient depends on how the relaxation time changes with energy, and not on its length. The second set of values has scattering in proportion to the density of states, which in doped crystals missed measurements by more, nearly always falling short, and sometimes had the wrong sign.", "The highest power factor is sought among the dopings of 10¹⁷ to 10²¹ per cm³ that give the coefficient the carriers' own sign, and leave the Fermi level within 0.5 eV of the gap.", "Doping only moves the Fermi level in the static crystal's bands, which is crude at 10²¹ per cm³. Phonon drag and polarons are left out, and whether the crystal can be so doped or so heated isn't calculated.", "The remaining notes are on the crystal's structure and ground state.", "Without spin–orbit coupling, the gap in r²SCAN+rVV10 of a halide of Tl or Pb is typically about 10% too narrow.", "With spin–orbit coupling a gap in r²SCAN+rVV10 is usually too narrow, so it needn't be nearer the real one than the gap without."], "caution": "Some of these results are doubtful; see the notes after them.", "structure": {"cell": {"a": 8.857, "b": 3.942, "c": 14.735}, "sites": [["Tl", "4c", 0.0702, 0.25, 0.176], ["Cd", "4c", 0.3323, 0.25, 0.9431], ["Cl", "4c", 0.2096, 0.25, 0.7876], ["Cl", "4c", 0.3341, 0.25, 0.5048], ["Cl", "4c", 0.4751, 0.25, 0.103]], "relaxed_in": "r²SCAN+rVV10", "starting_structure": "a calculated one from the Materials Project"}, "values": {"net_doping_per_cm3": [1e+18, 1e+19, 1e+20, 1e+21], "seebeck_coefficient_microvolt_per_K": {"300 K": [-543, -344, -148, -24], "600 K": [-603, -404, -207, -53], "900 K": [-641, -443, -245, -79]}, "seebeck_coefficient_with_scattering_by_density_of_states_microvolt_per_K": {"300 K": [-536, -338, -143, -11], "600 K": [-594, -396, -198, -15], "900 K": [-624, -425, -226, -29]}, "seebeck_coefficient_by_axis_microvolt_per_K": {"a": {"300 K": [-541, -342, -147, -25], "600 K": [-601, -403, -206, -46], "900 K": [-637, -438, -241, -62]}, "b": {"300 K": [-544, -346, -149, -23], "600 K": [-604, -406, -208, -53], "900 K": [-642, -444, -247, -83]}, "c": {"300 K": [-506, -309, -128, -77], "600 K": [-600, -403, -216, -184], "900 K": [-708, -511, -326, -200]}}, "conductivity_over_relaxation_time_1e18_per_ohm_m_s": {"300 K": [0.037, 0.37, 3.7, 30], "600 K": [0.036, 0.36, 3.6, 30], "900 K": [0.035, 0.34, 3.4, 29]}, "conductivity_over_relaxation_time_by_axis_1e18_per_ohm_m_s": {"a": {"300 K": [0.043, 0.43, 4.2, 34], "600 K": [0.041, 0.41, 4.0, 33], "900 K": [0.039, 0.39, 3.8, 30]}, "b": {"300 K": [0.068, 0.68, 6.8, 57], "600 K": [0.066, 0.66, 6.6, 56], "900 K": [0.064, 0.64, 6.3, 55]}, "c": {"300 K": [0.0012, 0.012, 0.096, 0.95], "600 K": [0.00096, 0.0095, 0.09, 1.6], "900 K": [0.0011, 0.011, 0.11, 2.2]}}, "fermi_level_above_the_conduction_band_bottom_eV": {"300 K": [-0.11, -0.05, 0.03, 0.31], "600 K": [-0.25, -0.13, 0.0, 0.3], "900 K": [-0.42, -0.24, -0.05, 0.28]}, "conductivity_mass_in_electron_masses": {"300 K": [0.76, 0.76, 0.76, 0.93], "600 K": [0.78, 0.78, 0.79, 0.93], "900 K": [0.82, 0.82, 0.83, 0.97]}, "seebeck_mass_in_electron_masses": {"300 K": [1.5, 1.4, 1.3, 0.8], "600 K": [1.2, 1.2, 1.1, 0.89], "900 K": [1.0, 1.0, 1.0, 0.91]}, "highest_power_factor_over_relaxation_time_1e10_W_per_m_K2_s": {"300 K": 8.2, "600 K": 16, "900 K": 24}, "doping_at_that_power_factor_per_cm3": {"300 K": 8e+19, "600 K": 2e+20, "900 K": 3e+20}, "seebeck_coefficient_at_that_power_factor_microvolt_per_K": {"300 K": -170, "600 K": -168, "900 K": -166}, "gap_of_these_bands_eV": 3.26}, "ground_state": {"method": "r²SCAN+rVV10", "program": "dft", "energy_above_hull_meV_per_atom": 0, "magnetic_order": "none"}, "notes_on_the_results": {"notes": ["The bands have a gap of 3.26 eV, against a gap of 3.54 eV without spin–orbit coupling.", "The sums count the calculated bands' states within 1.2 eV of the band edges, with BoltzTraP2's limit on the Fermi function's argument (fd._FD_XMAX) set to 60. For the second set, our script finds the mean squared velocity at each energy in bins of 0.005 meV, on up to eight randomly shifted k-meshes.", "BoltzTraP2 interpolated the bands from 576 k-points that symmetry leaves distinct, and misses further points near the edges by about 2 meV. The crystal's lattice planes lie up to 14.7 Å apart, so each k-point near a band edge was put on a line of 16 across the zone, at right angles to those planes. As a check, the sums were repeated with lines of half as many, and with a Fourier series that is smoother from one line to the next, each time with other random shifts. That changes the given tables of Seebeck coefficients and conductivities by 5% or less, with a coefficient's size taken as at least 86 μV/K and at most 500.", "The values without an axis are for grains of all orientations side by side. It can conduct under 5% as well along c as it does at best, so the coefficient there is of little use."]}, "run_times": {"this_property": ["r²SCAN single point, 2 runs (20 atoms): 19 s (20 k-points) and 37 s (84 k-points) on 4 vCPUs (AMD EPYC).", "r²SCAN single point with band energies, 6 runs (20 atoms, 20 k-points): from 9 s (bands at 18 k-points) to 15 s (bands at 45 k-points) on 16 vCPUs (AMD EPYC), summing to 67 s.", "r²SCAN+SOC single point with band energies, 3 runs (20 atoms, 20 k-points): from 45 s (bands at 24 k-points) to 3.3 min (bands at 86 k-points) on 16 vCPUs (Intel Xeon), summing to 7.1 min.", "r²SCAN+SOC single point with band energies, 3 runs (20 atoms, 20 k-points): from 4.0 min (bands at 134 k-points) to 9.0 min (bands at 133 k-points) on 16 vCPUs (Intel Xeon), summing to 18 min.", "BoltzTraP2, band interpolation and Boltzmann transport, 3 runs (20 atoms, 16 bands): from 10 s (309 irreducible k-points) to 21 s (576 irreducible k-points) on 4 vCPUs (AMD EPYC), summing to 51 s.", "Together these used 7.0 vCPU-hours."]}}